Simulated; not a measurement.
{"formula": "TlCuHfSeS2", "space_group": "Cmcm", "property": "relaxed structure and formation energy", "method": {"name": "r²SCAN", "program": "our DFT code", "known_error": "On compounds other than oxides and halides in our tests, it missed measured formation enthalpies by 0.06 eV per atom and volumes by 1.6% on average. Its competing phases and elements may have used any of our builds. Put on one zero, their energies agreed within 0.13 meV per atom in nine of ten, but about one magnetic run in fifty ended in another state."}, "notes": ["A learned potential took the relaxation's first steps, and DFT finished it. No distortion of lower symmetry was looked for, except any that an order of spins or orbitals brings, so the crystal may be unstable against one.", "The values with spin–orbit coupling rest on a further run, with no atom moved. All the others leave it out. In our tests on six compounds, our DFT code and VASP differed by 0.01 eV per atom on average in the coupling's effect on the formation energy.", "The hull is built from a list of measured and predicted phases of these elements, in the same method. Most of those were relaxed by a learned potential and then loosely by DFT, which in a few left the potential's cell as it was.", "In our tests the cohesive energies of 22 transition metals missed by 0.4 eV per atom on average, and a compound carries its elements' errors in proportion.", "Without spin–orbit coupling, which lowers free atoms of Tl, Pb, Bi and Po, the cohesive energy is too high.", "Our list of phases has no other structure of this formula, so none was compared.", "r²SCAN puts Cu's and Ag's filled d levels too high, so such a compound's gap is typically 0.6 to 1.1 eV too narrow, and can close."], "values": {"formation_energy_eV_per_atom": -1.096, "energy_above_hull_meV_per_atom": 15, "cohesive_energy_eV_per_atom": 4.56, "band_gap_eV": 0.81, "gap_is_direct": false, "least_direct_gap_eV": 0.84, "density_g_per_cm3": 7.2, "volume_Å3_per_atom": 22.67, "magnetic_order": "none", "formation_energy_with_spin_orbit_eV_per_atom": -1.067, "band_gap_with_spin_orbit_eV": 0.74, "least_direct_gap_with_spin_orbit_eV": 0.83, "dimensions_of_bonding": 3, "is_polar": false, "nearest_neighbours_Å": {"Cu–S": 2.27, "Cu–Se": 2.45, "Hf–S": 2.57, "Tl–Se": 3.28}, "neighbours": {"Tl": "2 Se at 3.28 Å, 6 S (4 at 3.29 and 2 at 3.65 Å), 2 Cu at 3.53 Å and 2 Tl at 3.74 Å", "Cu": "2 S at 2.27 Å, 2 Se at 2.45 Å, 4 Hf at 3.17 Å and 2 Tl at 3.53 Å [CuS₂Se₂ tetrahedron, angles 100 to 120°]", "Hf": "4 S at 2.57 Å, 2 Se at 2.70 Å, 4 Cu at 3.17 Å and 2 Hf at 3.74 Å [HfS₄Se₂ octahedron, angles 87 to 93°]", "Se": "2 Cu at 2.45 Å (100° apart), 2 Hf at 2.70 Å and 2 Tl at 3.28 Å", "S": "1 Cu at 2.27 Å, 2 Hf at 2.57 Å and 2 Tl at 3.29 Å"}, "shortest_distances_of_other_pairs_Å": {"Cu–Cu": 3.74}, "lowest_mixture_of_other_formulas": [{"formula": "TlCuHfS3", "space_group": "Cmcm", "share_of_atoms": 0.667, "formation_energy_eV_per_atom": -1.167, "structure_is_from": "the Materials Project"}, {"formula": "TlCuHfSe3", "space_group": "Cmcm", "share_of_atoms": 0.333, "formation_energy_eV_per_atom": -1.0, "structure_is_from": "the Materials Project"}], "energy_above_that_mixture_meV_per_atom": 15}, "structure": {"cell": {"a": 3.737, "b": 14.544, "c": 10.009}, "sites": [["Tl", "4c", 0, 0.2442, 0.25], ["Cu", "4c", 0, 0.5384, 0.25], ["Hf", "4a", 0, 0, 0], ["Se", "4c", 0, 0.9297, 0.25], ["S", "8f", 0, 0.3841, 0.5531]], "relaxed_in": "r²SCAN", "before_relaxation": {"source": "a calculated one from the Open Quantum Materials Database", "space_group": "Cmcm", "cell": {"a": 3.737, "b": 14.609, "c": 10.017}, "sites": [["Tl", "4c", 0, 0.2433, 0.25], ["Cu", "4c", 0, 0.5394, 0.25], ["Hf", "4a", 0, 0, 0], ["Se", "4c", 0, 0.9285, 0.25], ["S", "8f", 0, 0.3836, 0.5514]]}}, "notes_on_the_results": {"notes": ["Through its 2 Se and 6 S, Tl shares faces with 2 Tl, edges with 4 Tl, 3 Cu and 6 Hf, and corners with 4 Cu and 4 Hf. Through its 2 Se and 2 S, Cu shares edges with 3 Tl and 4 Hf, and corners with 4 Tl and 2 Cu (Cu–Se–Cu 100°). Through its 2 Se and 4 S, Hf shares edges with 6 Tl, 4 Cu and 2 Hf, and corners with 4 Tl and 2 Hf (Hf–Se–Hf 136°).", "The formation energy is relative to hcp Tl, fcc Cu, hcp Hf, trigonal Se and orthorhombic S₈.", "No moments survive from a start with parallel spins.", "The band gap is indirect, from the zone-boundary point k = (0, 1, 0) to Γ. The least direct gap lies at Γ. Here k is in the reciprocal axes of the conventional cell."]}, "run_times": {"relaxation_and_ground_state": ["The learned potential PET-MAD, first guess at the structure, which DFT may not use (12 atoms): 12 s on 4 vCPUs (Intel Xeon).", "Our DFT code, r²SCAN single point, 3 runs (12 atoms): from 8 s (81 k-points) to 16 s (192 k-points) on 4 vCPUs (Intel Xeon), summing to 38 s.", "Our DFT code, r²SCAN relaxation, 2 runs (12 atoms): 7 s (144 k-points, 2 steps) and 17 s (80 k-points, 7 steps) on 16 vCPUs (Intel Xeon).", "Our DFT code, r²SCAN single point with band energies (12 atoms, 96 k-points, bands at 99 k-points): 15 s on 16 vCPUs (Intel Xeon).", "Our DFT code, r²SCAN single point with band energies (12 atoms, 96 k-points, bands at 14 k-points): 32 s on 4 vCPUs (Intel Xeon).", "Our DFT code, r²SCAN+SOC single point with band energies (12 atoms, 81 k-points, bands at 12 k-points): 22 s on 16 vCPUs (Intel Xeon).", "Together these used 22 vCPU-minutes."]}}